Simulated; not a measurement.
{"formula": "SrCoF5", "space_group": "C2/c", "property": "surface energy and band edges", "of": {"face": "(1 0 0)", "termination": "F, with F at 1.71 Å and SrCoF at 1.82 Å beneath it as cut"}, "method": {"name": "r²SCAN+U (U = 2.3 eV on Co) on a slab", "program": "dft", "known_error": "Magnets with a gap are untested, and on ten faces of other crystals ionisation energies were on average 0.8 eV too low in r²SCAN and 0.4 eV off in HSE06, and up to 1.7 and 1.1 too low. No slab in those tests had a U."}, "notes": ["The slab was started in the crystal's magnetic order, and no other was tried at the face.", "The band edges are the crystal's own, and leave out the face's states in the gap.", "The moments are sizes, for each element's outermost atoms, however deep those lie. Each is within a sphere whose radius is about 0.4 of its atom's shortest bond, so a change in that bond at the face changes the value by that alone.", "The cut breaks 7.6 Sr–F (2.42 Å) bonds per nm², for the two new faces together.", "In the slab's middle, the orbitals that have a U started from the crystal's own filling. Near its faces they went on from a thinner slab's, which had started from that too. The free atoms were slightly shaken. The outer ions' other fillings weren't searched, and one may lie lower.", "The slab is bare and stoichiometric. A learned potential (PET-OMat) chose its cut and starting positions, from which r²SCAN+U relaxed it, with its middle held. A reconstruction may have been missed.", "The remaining notes are on the crystal's structure and ground state.", "In our tests on five chlorides and bromides, the gap in r²SCAN with a U was up to 1.5 eV too narrow. We have tested no fluoride, whose gap may be several eV too narrow.", "r²SCAN+U can choose the wrong magnetic order, or give one to a crystal that really has none."], "caution": "The crystal's structure or ground state is in some doubt; see the notes after the results.", "structure": {"cell": {"a": 9.311, "b": 6.69, "c": 7.828, "beta": 114.82}, "sites": [["Sr", "4e", 0, 0.4514, 0.25], ["Co", "4a", 0, 0, 0], ["F", "4e", 0, 0.0664, 0.25], ["F", "8f", 0.0124, 0.2887, 0.9728], ["F", "8f", 0.2151, 0.0189, 0.6098]], "relaxed_in": "r²SCAN+U (U = 2.3 eV on Co)", "starting_structure": "a calculated one from the Alexandria database", "slab": {"atoms": 70, "thickness_A": 21.1, "surface_cell": {"a": 6.69, "b": 7.83, "gamma": 90.0}}}, "values": {"surface_energy_J_per_m2": 0.41, "ionisation_energy_eV": 9.02, "electron_affinity_eV": 6.33, "gap_at_face_eV": 2.22, "filled_surface_states_above_valence_top_eV": 0.47, "tensile_surface_stress_averaged_over_directions_N_per_m": 0.4, "outer_atoms_move_out_from_slab_middle_A": {"F": -0.02}, "moment_within_spheres_of_topmost_atoms_μB": {"Co": 3.01}, "their_moment_within_spheres_in_the_crystal_μB": {"Co": 3.1}}, "ground_state": {"method": "r²SCAN+U", "program": "dft", "energy_above_hull_meV_per_atom": 0, "magnetic_order": "antiferromagnetic"}, "notes_on_the_results": {"notes": ["A calculation of the band edges in HSE06 failed, since the slab's spins changed in one of its runs.", "The remaining notes are on the crystal's structure and ground state.", "Learned potentials relaxed some other structures of this formula and put them higher, and DFT didn't calculate them, so one may still be lower."]}, "run_times": {"this_property": ["The learned potential PET-OMat, first guess at the structure, which DFT may not use (14 atoms): 11 s on 4 vCPUs (AMD EPYC).", "The learned potential PET-OMat, screening and relaxations of candidate slabs, 4 runs: from 89 s (at most 96 atoms, 1 face) to 11 min (at most 96 atoms, 14 faces) on 16 vCPUs (AMD EPYC), summing to 17 min.", "r²SCAN+U relaxation in a fixed cell, 9 runs (spin-polarised): from 24 s (14 atoms, 60 k-points, 5 steps) to 6.0 min (84 atoms, 6 k-points, cell with vacuum, 7 steps) on 16 vCPUs, summing to 18 min.", "r²SCAN+U single point, 13 runs (spin-polarised): from 7 s (14 atoms, 60 k-points) to 2.4 min (84 atoms, 8 k-points, cell with vacuum) on 16 vCPUs, summing to 13 min.", "r²SCAN+U single point with band energies, 3 runs (spin-polarised, cell with vacuum): from 87 s (70 atoms, 9 k-points, bands at 20 k-points) to 4.8 min (84 atoms, 8 k-points, bands at 22 k-points) on 16 vCPUs, summing to 10 min.", "r²SCAN+U single point with band energies (14 atoms, 45 k-points, bands at 1 k-point, spin-polarised): 25 s on 4 vCPUs (Intel Xeon).", "HSE06 single point with band energies (14 atoms, 45 k-points, bands at 2 k-points, spin-polarised): 36 s on 16 vCPUs (AMD EPYC).", "HSE06 single point, with its SCF unconverged (56 atoms, 6 k-points, spin-polarised, cell with vacuum): 23 min on 16 vCPUs (Intel Xeon).", "HSE06 single point, unfinished (56 atoms, 6 k-points, spin-polarised, cell with vacuum): 6.3 h on 16 vCPUs (Intel Xeon).", "HSE06 single point, 2 runs (spin-polarised, cell with vacuum): 7.6 min (28 atoms, 6 k-points) and 72 min (42 atoms, 4 k-points) on 16 vCPUs (AMD EPYC).", "Together these used 143 vCPU-hours.", "These runs were for 3 cuts of its faces together."]}}